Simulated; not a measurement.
{"title": "Mg dissolved in MoSi₂", "series": ["Guests in MoSi₂, between the sites", "Guests in MoSi₂, on the Mo site", "Guests in MoSi₂, on the Si site", "Mg in silicides, between the sites", "Mg in silicides, on a metal's site", "Mg in silicides, on a non-metal's site"], "method": "Plane-wave PAW DFT in our DFT code, in a neutral periodic cell of the ideal crystal, of fixed size, at 0 K, with no zero-point energy or spin–orbit coupling. The learned potential PET-OMat-S 1.0 proposed starting structures, and gives none of the values. r²SCAN relaxed them with quicker settings: a 2×2×2 k-mesh, a smearing of 0.2 eV, coarser grids, larger cores for a host's late metals, and plane waves that fade out around 390 eV. r²SCAN's energies are single points at those structures, on a 5×5×5 mesh (interpolated from a coarser one) with that cutoff at 450 eV and a search for lower electronic and magnetic states, and are extrapolated from a smearing of 0.1 eV to none. PBEsol, RPBE and optB86b-vdW gave single points on the coarse mesh, with spin only where r²SCAN has moments and with those structures stretched to each one's own lattice, and take r²SCAN's correction for the mesh.", "definitions": "A solution energy is that of putting one guest atom in the crystal, and is positive where that costs energy. The guest comes from hexagonal close-packed Mg. A removed host atom goes to a reservoir at either of two limits. Each is where the host meets that pure element (body-centred cubic Mo; diamond-cubic Si) or, if that comes first, where the other element's vacancies cost nothing. Each method has its own limits, which are named as in r²SCAN. These are outer bounds, which ignore antisites, the host's other compounds and any that the guest would form. A relaxation volume is by how much the defect would swell the crystal at a fixed shape (which the bulk modulus also assumes), from the cell's pressure. The strain energy is roughly what that swelling would take off the solution energy, and hasn't been taken off. A route's highest saddle includes the making of any vacancy, and so is its activation energy in equilibrium, along its easiest direction. Routes and sites that aren't listed aren't compared, and may be lower.", "known_errors": "These solution energies haven't been checked against measurements. Interstitials' barriers in compounds haven't been checked against measurements. In compounds, activation energies were on average 51% off the measured ones, and 9 of 10 were too high. That misses our mark for the values. In tests, a final mesh 1.6 times as dense moved 9 solution energies by 0.03 eV on average (0.9% of their size, and 0.06 eV at most). Cells of twice the size moved 15 solution energies by 0.05 eV on average (1.4% of their size, and 0.19 eV at most). VASP in our DFT code's place moved 9 solution energies by 0.01 eV on average (0.3% of their size, and 0.03 eV at most).", "doubts": ["Some of these results are doubtful; see the notes after them."], "host": {"name": "MoSi₂", "structure": "tetragonal MoSi₂ type", "space_group": "I4/mmm (139)", "r²SCAN lattice constants, Å": [3.202, 3.202, 7.819], "r²SCAN bulk modulus, GPa": 219, "supercell": "192 sites, at least 15.01 Å from their images", "formation energy, eV per atom": {"r²SCAN": -0.47, "PBEsol": -0.6, "RPBE": -0.46, "optB86b-vdW": -0.46}, "r²SCAN mean Bader charges, e": {"Mo": 0.15, "Si": -0.08}, "r²SCAN chemical potentials, in eV from the pure elements'": {"Mo-rich": {"Mo": 0.0, "Si": -0.71}, "Si-rich": {"Mo": -1.41, "Si": 0.0}}}, "sites": {"on the Mo site": {"solution energy, eV": {"against pure Mo": {"r²SCAN": 3.61, "PBEsol": 3.41, "RPBE": 3.28, "optB86b-vdW": 3.21}, "Mo-rich": {"r²SCAN": 3.61, "PBEsol": 3.41, "RPBE": 3.28, "optB86b-vdW": 3.21}, "Si-rich": {"r²SCAN": 2.2, "PBEsol": 1.6, "RPBE": 1.9, "optB86b-vdW": 1.83}}, "agreement": "r²SCAN, PBEsol, RPBE and optB86b-vdW put its value against pure Mo from 3.21 to 3.61 eV, a spread of 11% of r²SCAN's value.", "in r²SCAN": {"guest's nearest atoms' distances, Å": {"Si": [2.68, 2.68, 2.68, 2.68, 2.68, 2.69, 2.69, 2.69, 2.69, 2.69], "Mo": [3.18, 3.18, 3.18, 3.18]}, "guest's Bader charge, e": 1.63, "guest's Bader volume, Å³": 4.8, "guest's moment, μB": 0.0, "relaxation volume, Å³": 5.8, "those distances in the perfect crystal, Å": {"Si": [2.6, 2.6, 2.6, 2.6, 2.6, 2.6, 2.6, 2.6, 2.62, 2.62], "Mo": [3.2, 3.2, 3.2, 3.2]}, "guest's distance from the site, Å": 0.0, "largest move of a host atom, Å": 0.09, "strain energy of the fixed cell, eV": 0.01, "atoms around the guest (x y z from it, Å)": "Si 0.00 0.00 -2.68; Si 0.00 0.00 2.68; Si 1.66 1.66 -1.30; Si -1.66 1.66 -1.30; Si -1.66 1.66 1.30; Si 1.66 1.66 1.30; Si 1.66 -1.66 -1.30; Si 1.66 -1.66 1.30; Si -1.66 -1.66 -1.30; Si -1.66 -1.66 1.30; Mo -3.18 0.00 0.00; Mo 0.00 -3.18 0.00; Mo 0.00 3.18 0.00; Mo 3.18 0.00 0.00"}}, "on the Si site": {"solution energy, eV": {"against pure Si": {"r²SCAN": 1.26, "PBEsol": 1.52, "RPBE": 1.26, "optB86b-vdW": 1.18}, "Mo-rich": {"r²SCAN": 0.55, "PBEsol": 0.62, "RPBE": 0.57, "optB86b-vdW": 0.49}, "Si-rich": {"r²SCAN": 1.26, "PBEsol": 1.52, "RPBE": 1.26, "optB86b-vdW": 1.18}}, "agreement": "r²SCAN, PBEsol, RPBE and optB86b-vdW put its value against pure Si from 1.18 to 1.52 eV, a spread of 27% of r²SCAN's value.", "in r²SCAN": {"guest's nearest atoms' distances, Å": {"Si": [2.59, 2.62, 2.62, 2.62, 2.62, 3.15, 3.15, 3.15, 3.15], "Mo": [2.67, 2.7, 2.7, 2.7, 2.7]}, "guest's Bader charge, e": 1.58, "guest's Bader volume, Å³": 4.7, "guest's moment, μB": 0.0, "relaxation volume, Å³": 4.8, "those distances in the perfect crystal, Å": {"Si": [2.58, 2.63, 2.63, 2.63, 2.63, 3.2, 3.2, 3.2, 3.2], "Mo": [2.6, 2.6, 2.6, 2.6, 2.62]}, "guest's distance from the site, Å": 0.03, "largest move of a host atom, Å": 0.09, "strain energy of the fixed cell, eV": 0.01, "atoms around the guest (x y z from it, Å)": "Si 0.00 0.00 -2.59; Si 1.60 1.60 1.32; Si -1.60 1.60 1.32; Si -1.60 -1.60 1.32; Si 1.60 -1.60 1.32; Mo 0.00 0.00 2.67; Mo 1.65 -1.65 -1.37; Mo -1.65 1.65 -1.37; Mo 1.65 1.65 -1.37; Mo -1.65 -1.65 -1.37; Si 0.00 3.15 -0.04; Si 0.00 -3.15 -0.04; Si 3.15 0.00 -0.04; Si -3.15 0.00 -0.04"}}, "added, as an interstitial": {"solution energy, eV": {"r²SCAN": 5.85, "PBEsol": 6.01, "RPBE": 5.69, "optB86b-vdW": 5.59}, "agreement": "r²SCAN, PBEsol, RPBE and optB86b-vdW put it from 5.59 to 6.01 eV, a spread of 7% of r²SCAN's value.", "in r²SCAN": {"form": "The guest is on a site of Si, 0.07 Å from its centre. An atom of Si (4.9 Å from the guest) lies off the sites, 2.19 Å from an atom of Si.", "guest's nearest atoms' distances, Å": {"Si": [2.6, 2.6, 2.6, 2.68, 2.68, 2.73, 3.09, 3.18, 3.18], "Mo": [2.67, 2.67, 2.68, 2.74, 2.74]}, "guest's moment, μB": 0.0, "relaxation volume, Å³": 23.5, "atoms around the guest (x y z from it, Å)": "Si 0.00 0.02 -2.60; Si 1.61 -1.55 1.33; Si -1.61 -1.55 1.33; Mo -1.66 -1.59 -1.37; Mo 1.66 -1.59 -1.37; Mo 0.00 0.07 2.68; Si 1.67 1.60 1.36; Si -1.67 1.60 1.36; Si 0.00 2.73 -0.06; Mo -1.68 1.67 -1.39; Mo 1.68 1.67 -1.39; Si 0.00 -3.09 -0.04; Si -3.18 0.04 -0.04; Si 3.18 0.04 -0.04", "strain energy of the fixed cell, eV": 0.15}}}, "notes_on_the_results": {"doubts": ["In r²SCAN the guest and a vacancy on the Si sites still repel by 0.50 eV when 4.53 Å apart. If that comes from the cell's size, that site's solution, binding and activation energies are off by up to as much.", "The route as an interstitial has doubts, which its own record lists.", "The route by Si vacancies has doubts, which its own record lists."]}, "run_times": ["r²SCAN relaxation of the perfect supercell, in our DFT code (192 atoms): 129 s on 16 vCPUs (AMD EPYC).", "r²SCAN single points at the full cutoff, on the fine mesh with a search for lower electronic states, and on the coarse mesh, in our DFT code, 8 runs (192 to 193 atoms): 718 to 3,093 s each on 32 vCPUs (AMD EPYC, Intel Xeon).", "single points in PBEsol, RPBE, optB86b-vdW, in our DFT code, 4 runs (192 to 193 atoms): 216 to 2,151 s each on 8 vCPUs (AMD EPYC, Intel Xeon).", "relaxations of a reference crystal or molecule in each functional, in our DFT code, 8 runs (1 to 8 atoms): 5 to 59 s each on 8 vCPUs (AMD EPYC).", "a search for single sites' forms with the learned potential PET-OMat-S 1.0, which only proposes structures, 2 runs (192 atoms): 52 to 57 s each on 4 vCPUs (Intel Xeon).", "r²SCAN relaxations of one site, in our DFT code, 2 runs (192 atoms): 119 to 276 s each on 8 vCPUs (AMD EPYC).", "a search for forms and paths with the learned potential PET-OMat-S 1.0, which only proposes structures, 2 runs (193 atoms): 1,734 to 1,845 s each on 8 vCPUs (Intel Xeon).", "a stretch of the search for the lowest path, which is many r²SCAN relaxations and elastic bands, in our DFT code, 7 runs (193 atoms): 658 to 3,606 s each on 16 vCPUs (AMD EPYC, Intel Xeon)."]}